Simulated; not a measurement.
{"formula": "Rb5InPb8", "space_group": "R-3m", "property": "orbital make-up of the electronic states", "method": {"name": "r²SCAN, with Löwdin's projections of the states", "program": "our DFT code", "known_error": "In our tests on 61 crystals, our DFT code and VASP agreed within 0.05 eV on a centre and 1 point on a share nine times in ten, but another choice of orbitals often changes a share by 10 to 60% of itself, and typically moves a centre by 0.1 eV, or by 0.3 for an early metal's d and 0.7 for a metal's p."}, "notes": ["Our DFT code projects the states on free atoms' orbitals, made orthogonal by Löwdin's method, and our own script averages over energy, so counts and shares are approximate.", "A shell's centre is the mean energy of the middle 80% of its filled states, over all its element's atoms, and its marks are the means around their 10% and 90% points. Its count includes its share of the bonds, so a formally empty shell has one too.", "Energies are from the valence-band top, and states are counted down to −17 eV. A shell may have gaps between its marks, so its centre is a mean and needn't be a level. Weight in a distant band can pull a mark far out, and the centre too.", "The shares of the highest filled and the lowest empty state are means over any states that are degenerate with them. Those within 0.3 eV can differ, since a flatter band nearby can outweigh that state.", "The rest of the states lies in shells that aren't named, such as most elements' outer s, or in no orbital, as between the atoms. Most metals' empty p shells aren't projected on, so their neighbours' counts and shares take in part of that weight.", "These states are calculated without spin–orbit coupling, which would split In 5p, Pb 6p and Rb 4p.", "The remaining notes are on the crystal's structure and ground state.", "Without spin–orbit coupling, the gap in r²SCAN of a compound of Pb, Bi or Po can be far wider than the real one, as it is in PbTe and Bi₂Te₃."], "values": {"filled_shells": {"Rb 4p": {"electrons_per_atom": 6.0, "centre_eV": -12.81, "lower_mark_eV": -13.2, "upper_mark_eV": -12.6}, "In 5s": {"electrons_per_atom": 1.2, "centre_eV": -5.26, "lower_mark_eV": -9.0, "upper_mark_eV": -4.5}, "In 5p": {"electrons_per_atom": 1.9, "centre_eV": -3.21, "lower_mark_eV": -9.5, "upper_mark_eV": -1.2}, "Pb 6s": {"electrons_per_atom": 1.7, "centre_eV": -8.26, "lower_mark_eV": -10.6, "upper_mark_eV": -4.9}, "Pb 6p": {"electrons_per_atom": 2.6, "centre_eV": -1.89, "lower_mark_eV": -6.6, "upper_mark_eV": -0.7}}, "shares_within_0.3_eV_of_the_valence_band_top_percent": {"Pb 6p": 90, "Pb 6s": 4, "In 5p": 1, "the rest": 5}, "shares_within_0.3_eV_of_the_conduction_band_bottom_percent": {"Pb 6p": 74, "In 5p": 9, "In 5s": 4, "Pb 6s": 3, "the rest": 11}, "shares_of_the_highest_filled_state_percent": {"Pb 6p": 92, "Pb 6s": 3, "the rest": 5}, "shares_of_the_lowest_empty_state_percent": {"Pb 6p": 71, "In 5p": 14, "Pb 6s": 3, "the rest": 12}}, "structure": {"cell": {"a": 7.095, "c": 38.79}, "sites": [["Rb", "3a", 0, 0, 0], ["Rb", "6c", 0, 0, 0.181], ["Rb", "6c", 0, 0, 0.2798], ["In", "3b", 0, 0, 0.5], ["Pb", "6c", 0, 0, 0.3747], ["Pb", "18h", 0.157, 0.843, 0.5645]], "relaxed_in": "r²SCAN", "starting_structure": "a calculated one from the Materials Cloud three-dimensional crystals database, as copied in the data set Massive Atomic Diversity"}, "ground_state": {"method": "r²SCAN", "program": "our DFT code", "energy_above_hull_meV_per_atom": 0, "magnetic_order": "none"}, "notes_on_the_results": {"notes": ["The highest energy at which Rb 4p holds most of the states is −12.53 eV, and the next band begins 1.60 eV above that."]}, "run_times": {"this_property": ["Our DFT code, r²SCAN single point with density of states (14 atoms, 5×5×5 k-mesh, 9×9×9 k-mesh for the density of states): 35 s on 16 vCPUs (AMD EPYC)."]}}